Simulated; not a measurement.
{"formula": "C16H10AuN6NaS6", "space_group": "P2_1/c", "property": "effective masses", "method": {"name": "r²SCAN+rVV10 without spin–orbit coupling or phonons, as the bare bands' conductivity masses, averaged over each edge's carriers at 300 K", "program": "The DFT code and BoltzTraP2 26.3.1"}, "notes": ["A carrier's mass is the harmonic mean over directions.", "The distance to the next band is the least at one k-point, among the states within 0.1 eV of the edge.", "A density-of-states mass gives the effective density of states at 300 K, and can lie under the conductivity mass where a band isn't parabolic.", "Coordinates of k are in the reciprocal axes of the conventional cell.", "The remaining notes are on the crystal's structure and ground state.", "The gap in r²SCAN+rVV10 is typically 20 to 30% too narrow, by our tests."], "caution": "Some of these results are doubtful; see the notes after them.", "structure": {"cell": {"a": 12.93, "b": 10.152, "c": 8.296, "beta": 104.72}, "sites": [["Na", "2a", 0, 0, 0], ["Au", "2d", 0.5, 0, 0.5], ["C", "4e", 0.1082, 0.0677, 0.6538], ["C", "4e", 0.1102, 0.1904, 0.5681], ["C", "4e", 0.1915, 0.5235, 0.1658], ["C", "4e", 0.1949, 0.2212, 0.4979], ["C", "4e", 0.2758, 0.5552, 0.5819], ["C", "4e", 0.274, 0.0075, 0.5939], ["C", "4e", 0.2766, 0.1314, 0.5116], ["C", "4e", 0.3827, 0.5445, 0.5605], ["N", "4e", 0.022, 0.0558, 0.7165], ["N", "4e", 0.0253, 0.2327, 0.0673], ["N", "4e", 0.1891, 0.561, 0.5947], ["H", "4e", 0.1903, 0.6174, 0.2274], ["H", "4e", 0.197, 0.1849, 0.937], ["H", "4e", 0.3856, 0.5858, 0.4398], ["H", "4e", 0.406, 0.0593, 0.0663], ["H", "4e", 0.4387, 0.5984, 0.6593], ["S", "4e", 0.0482, 0.6885, 0.8345], ["S", "4e", 0.3736, 0.6106, 0.1031], ["S", "4e", 0.3827, 0.1751, 0.4272]], "relaxed_in": "r²SCAN+rVV10", "starting_structure": "a measured one from the Crystallography Open Database"}, "values": {"electron_mass_mₑ": 9.4, "electron_masses_by_direction_mₑ": {"at 10° from a": 4.4, "at 10° from the normal to the ab plane": 21, "along b": 23}, "electron_density_of_states_mass_mₑ": 9.4, "effective_density_of_conduction_states_at_300_K_per_cm3": 7.3e+20, "conduction_bottom_at": "zone-boundary point k = (0.5, 0, 0)", "distance_to_the_next_conduction_band_eV": 0.0, "hole_mass_mₑ": 3.6, "hole_masses_by_direction_mₑ": {"at 6° from [10−1]": 2.9, "along b": 3.9, "at 22° from the normal to the ab plane": 4.2}, "hole_density_of_states_mass_mₑ": 3.2, "effective_density_of_valence_states_at_300_K_per_cm3": 1.4e+20, "valence_top_at": "zone-boundary point k = (0.5, 0, 0)", "distance_to_the_next_valence_band_eV": 0.0}, "ground_state": {"method": "r²SCAN+rVV10", "program": "dft", "energy_above_hull_meV_per_atom": 224, "magnetic_order": "none"}, "notes_on_the_results": {"on_the_method": {"known_error": "We have no test on bands as narrow as its electrons' and holes', whose masses depend strongly on the functional, and whose real carriers often hop as small polarons."}}, "run_times": {"this_property": ["r²SCAN+rVV10 single point with band energies, 5 runs (80 atoms, 12 k-points): from 24 s (bands at 22 k-points) to 2.9 min (bands at 320 k-points) on 16 vCPUs (AMD EPYC), summing to 9.5 min.", "BoltzTraP2, band interpolation and Boltzmann transport (80 atoms, 10 bands, 308 irreducible k-points): 4 s on 4 vCPUs (AMD EPYC).", "Together these used 2.5 vCPU-hours."]}}